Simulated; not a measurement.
{"formula": "GdCl3", "space_group": "Cmcm", "property": "band gap", "method": {"name": "HSE06, without phonons or spin–orbit coupling", "program": "dft", "known_error": "In our tests on ten ionic halides to which it gave 4 to 6 eV, HSE06 was 1.1 to 2.6 eV narrower than the measured band gap."}, "notes": ["The least direct gap is taken within one spin.", "HSE06 with spin–orbit coupling isn't set up here for magnets.", "Coordinates of k are in the reciprocal axes of the conventional cell.", "The remaining notes are on the crystal's structure and ground state.", "r²SCAN+rVV10 can choose the wrong magnetic order, or give one to a crystal that really has none."], "caution": "The crystal's structure or ground state is in some doubt; see the notes after the results.", "structure": {"cell": {"a": 3.865, "b": 11.682, "c": 8.512}, "sites": [["Gd", "4c", 0, 0.2434, 0.25], ["Cl", "4c", 0, 0.5829, 0.25], ["Cl", "8f", 0, 0.1465, 0.5655]], "relaxed_in": "r²SCAN+rVV10", "starting_structure": "a calculated one from the Open Quantum Materials Database"}, "values": {"band_gap_eV": 4.56, "gap_type": "between opposite spins", "valence_top_at": "Γ", "conduction_bottom_at": "zone-boundary point k = (0, 1, 0)", "least_direct_gap_eV": 4.73, "least_direct_gap_at": "zone-boundary point k = (0, 1, 0)", "band_gap_with_spin_orbit_eV": null}, "ground_state": {"method": "r²SCAN+rVV10", "program": "dft", "energy_above_hull_meV_per_atom": 0, "band_gap_eV": 3.39, "magnetic_order": "ferromagnetic", "kind_of_order_is_decided_in_this_method": false}, "notes_on_the_results": {"notes": ["The valence top is in the minority spin, and the conduction bottom in the other.", "The remaining notes are on the crystal's structure and ground state.", "The magnetic order is undecided, since the lowest states are too close to rank with confidence."]}, "run_times": {"this_property": ["HSE06 single point with band energies (8 atoms, 45 k-points, bands at 6 k-points, spin-polarised): 31 s on 16 vCPUs (Intel Xeon)."]}}